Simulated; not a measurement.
{"property": "core-level binding energies and their shifts (XPS)", "surface": "hydroxylated α-Al₂O₃(1-102), with 4.1 terminal OH and 4.1 bridging OH per nm²", "species": "MeOH (methanol), adsorbed whole. Its O is bonded to 1 Al of the surface. It donates 1 hydrogen bond and accepts 1 hydrogen bond.", "structure_from": "r²SCAN+rVV10 in our DFT code relaxed it, after a search with a learned potential. It's the lowest structure found in which the adsorbate stays whole, and its reactions, which may lead lower, weren't searched for. In that functional it lies at -1.86 eV from the clean slab and the free adsorbate.", "series": ["Core levels after adsorption of water and the alcohols, ROH, on hydroxylated α-Al₂O₃(1-102), with 4.1 terminal OH and 4.1 bridging OH per nm², changing the group R", "Core levels after adsorption of MeOH on hydroxylated Al₂O₃, changing its form and face", "Core levels after adsorption of MeOH on α-Al₂O₃(1-102), changing how the surface is ended"], "slab": "The slab was cut from the bulk crystal, with 3 layers of five planes, of which the lowest is held. Water was split on it, at places that were sought with the learned potential PET-MAD and ranked in r²SCAN+rVV10. Its back has the same ending, which is held too. Here its cell has 24 H, 101 O, 60 Al and C in all, on 1.22 nm², which makes 0.82 of the added species per nm². The clean face is metastable, as a rearranged form of a slab of 180 atoms lies about 0.3 eV lower in r²SCAN+rVV10.", "definition": "A binding energy is the energy that takes one electron out of that atom's core shell, with the other electrons relaxed and the nuclei held, as in the main line of an X-ray photoelectron spectrum (XPS). It counts from the clean face's vacuum level, with the substrate's own lines held where they are on the clean face, as spectra are aligned in practice. A measured spectrum counts from the sample's Fermi level, and so lies several eV lower, so it's the distances between the lines here, the substrate's included, that compare with one. A shift is this line less the other, so that a positive one is a higher binding energy. Its initial-state part is the change in the depth of the shell's Kohn–Sham level without a hole, and its final-state part is the rest, which is negative where the hole is better screened. Satellites, multiplets and vibrations are left out.", "method": "Plane-wave PAW DFT in VASP 6.6.1, in r²SCAN, HSE06 and PBEsol, all on that one structure, with a cutoff of 450 eV, real-space projectors, Gaussian smearing of 0.05 eV, the Γ point, and the Coulomb kernel cut off across the vacuum. The PAW files are H, O, Al_GW and C. Each energy is the difference of two self-consistent total energies, with and without the hole (ΔSCF). The hole is spherical and has no spin, and the rest of the core is frozen. The runs have no spin. The electron leaves the slab. Our own classical correction turns the thin slab, with a hole in every cell, into a thick solid with one hole. It treats the hole as a charge in a layered dielectric (after Komsa and Pasquarello, Phys. Rev. Lett. 110, 095505, 2013), whose permittivity is the slab's own answer to a field in r²SCAN. With a hole the bands' fillings are held, with few or no empty bands, so VASP's warnings of too few bands and of their order are expected. The energy is minimised until a step gains under 3 meV, or for at most 16 steps (twice, if those still gain over 30), in PBEsol from the ground state's orbitals, and then in each other functional from the last one's. That aims at the state which grows out of the ground state, though where the hole pulls an empty level down, electrons can drift into it. Charges are Bader's, from critic2, and count the hole's own. They're only a rough guide to a shift, since a hole makes its atom's basin swell, and the border between two atoms of one element moves easily. So a species' gain of Bader electrons overstates what the hole draws from the slab, most of all where its atom is bonded to the surface. A bond here is a distance within about 0.4 Å of the sum of two covalent radii.", "scale": "The calculation gives only differences, so each functional is made to match one measured line of each element, which no shift depends on: O 1s at 539.9 eV in H2O gas (as given by Ozaki et al., 2016); C 1s at 290.84 eV in CH4 gas (as given by Wang and Chong, 2025); Al 2p3/2 at 72.7 eV from the Fermi level in aluminium (as given by Preobrajenski et al., 2021), with HSE06 made to match r²SCAN on AlCl3 gas instead. ", "known_errors": "Our lab check was on OH, water and small molecules on oxides, half of them on TiO₂. r²SCAN missed 14 measured shifts between two lines of one element in one sample by 0.30 eV on average, or 11% of their mean size (HSE06 by 0.31 eV and PBEsol by 0.29 eV), and by 1.1 at most, and had the right sign in 14 of the 14 of 0.2 eV or more. It missed 4 distances between lines of unlike elements by 0.34 eV on average, or 0.16% (HSE06 by 0.26 eV and PBEsol by 0.53 eV), and by 0.5 at most. That met our own marks. The scale of Al is set in a metallic crystal, and carries over to other materials less well. On such scales r²SCAN's binding energies of gases were off from measurements by -0.1 to +0.1 eV for Sn, -1.2 to -0.3 eV for Ti, -1.1 to -0.3 eV for Cr, +0.3 to +0.4 eV for Fe and +0.2 to +0.9 eV for Co (at most 0.3%), and no other element was tested. A distance between such a line and another element's has that error too, and shifts between like compounds should be surer. On the molecules by which we chose the PAW files, r²SCAN's shifts differed on average from those of all-electron PySCF, whose whole core relaxes, by 0.03 eV for O (2%; 8 molecules; 0.05 eV in the final-state part alone), 0.05 eV for C (1%; 10 molecules; 0.03 eV in the final-state part alone) and 0.15 eV for Al (6%; 6 molecules; 0.09 eV in the final-state part alone). In tests on a few insulators and semiconductors, a line moved by 0.03 eV on average and 0.16 at most with the holes twice as far apart, at the same coverage (21 holes, in PBEsol); by 0.03 eV on average and 0.10 at most with a thicker slab (9 holes, in PBEsol); by 0.01 eV on average and 0.08 at most with a finer k-mesh (15 holes, in PBEsol); by 0.03 eV on average and 0.13 at most with a cutoff of 600 eV and exact projectors (9 holes, in r²SCAN). Between our thin slabs of one compound, the distance of the substrate's own lines from each other varies by up to about 0.4 eV (0.7 in SrTiO₃). No shift of a surface species from a free molecule was checked against measurements, and such a one also has the error of the face's vacuum level. The lines are for this coverage, and include the field of the species in the other cells. In three PBEsol tests outside metals, a quarter of the coverage moved a line by 0.14 to 0.37 eV, or 14 to 27% of the species' change to the vacuum level. A line also depends on its structure: bonds 0.02 Å shorter moved one molecule's Hf 4f by 0.22 eV.", "substrate": {"about": "Its own lines are of a hole on one atom near the clean slab's middle, which is only 6 Å under its outermost atoms, moved by their initial-state shifts to the mean of that element's atoms there.", "binding_energy_eV": {"Al 2p3/2": {"r²SCAN": 78.97, "HSE06": 78.89, "PBEsol": 78.68}, "O 1s": {"r²SCAN": 535.82, "HSE06": 535.76, "PBEsol": 535.87}}, "electronic_permittivity_in_the_slab's_middle_in_r²SCAN": 3.1, "change_of_the_vacuum_level_from_the_clean_face's_in_r²SCAN_eV": -0.36}, "lines": [{"line": "O 1s", "atom": "O1", "which_is": "O in MeOH, bonded to H and C, and to Al of the surface", "atoms_like_it_with_itself": 1, "bond_lengths_ang": {"H": [1.03], "C": [1.44], "surface Al": [1.92]}, "hydrogen_bonds": ["accepted from O, 2.27 Å from the H", "donated to O, 1.52 Å from the H"], "height_over_the_clean_face's_outermost_heavy_atom_ang": 0.1, "binding_energy_eV": {"r²SCAN": 538.53, "HSE06": 538.52, "PBEsol": 538.51}, "shifts": [{"from": "the substrate's own line", "eV": {"r²SCAN": 2.71, "HSE06": 2.76, "PBEsol": 2.65}, "initial-state_part_in_r²SCAN_eV": 1.95, "final-state_part_in_r²SCAN_eV": 0.76}, {"from": "free MeOH's O bonded to H and C", "eV": {"r²SCAN": -0.57, "HSE06": -0.58, "PBEsol": -0.67}, "initial-state_part_in_r²SCAN_eV": 1.21, "final-state_part_in_r²SCAN_eV": -1.78}], "in_r²SCAN": {"bader_charge_without_and_with_the_hole_e": [-1.34, -0.8], "species'_gain_of_bader_electrons_with_the_hole": 0.18, "correction_for_the_hole's_images_already_included_eV": 2.98}}, {"line": "C 1s", "atom": "C2", "which_is": "C in MeOH, bonded to 3 H and O", "atoms_like_it_with_itself": 1, "bond_lengths_ang": {"H": [1.09, 1.09, 1.09], "O": [1.44]}, "height_over_the_clean_face's_outermost_heavy_atom_ang": 1.2, "binding_energy_eV": {"r²SCAN": 291.93, "HSE06": 291.98, "PBEsol": 291.8}, "shifts": [{"from": "free MeOH's C bonded to 3 H and O", "eV": {"r²SCAN": -0.57, "HSE06": -0.54, "PBEsol": -0.68}, "initial-state_part_in_r²SCAN_eV": 0.7, "final-state_part_in_r²SCAN_eV": -1.27}], "in_r²SCAN": {"bader_charge_without_and_with_the_hole_e": [0.46, -0.62], "species'_gain_of_bader_electrons_with_the_hole": 0.13, "correction_for_the_hole's_images_already_included_eV": 3.09}}, {"line": "Al 2p3/2", "atom": "Al3", "which_is": "surface Al bonded to 5 O, and to O of the species", "atoms_like_it_with_itself": 1, "bond_lengths_ang": {"O": [1.78, 1.85, 1.98, 1.99, 1.99], "species O": [1.92]}, "height_over_the_clean_face's_outermost_heavy_atom_ang": -1.7, "binding_energy_eV": {"r²SCAN": 79.21, "HSE06": 79.15, "PBEsol": 78.92}, "shifts": [{"from": "the substrate's own line", "eV": {"r²SCAN": 0.24, "HSE06": 0.26, "PBEsol": 0.24}, "initial-state_part_in_r²SCAN_eV": 0.04, "final-state_part_in_r²SCAN_eV": 0.2}], "in_r²SCAN": {"bader_charge_without_and_with_the_hole_e": [2.51, 2.97], "correction_for_the_hole's_images_already_included_eV": 2.73}}], "agreement_of_the_functionals": {"shifts_whose_sign_they_agree_on": 4, "shifts_whose_sign_they_disagree_on": 0, "their_mean_span": "0.09 eV, or 9% of the shifts' mean size"}, "clean_face's_top_atoms'_binding_energies_in_r²SCAN_eV": ["O bonded to H and Al, 0.0 Å deep: 536.35", "Al bonded to 6 O, 1.5 Å deep: 79.19", "O bonded to H and 3 Al, 1.3 Å deep: 537.24", "Al bonded to 5 O, 1.8 Å deep: 79.44", "O bonded to 3 Al, 1.4 Å deep: 534.99", "O bonded to 4 Al, 2.3 Å deep: 535.87", "Al bonded to 6 O, 3.1 Å deep: 79.00", "O bonded to 4 Al, 3.5 Å deep: 535.55", "O bonded to 4 Al, 3.5 Å deep: 536.12"], "structure": {"about": "In Å, with z along the outward normal. The atoms with lines are numbered, and the rest of the species and the slab's nearest atoms follow.", "cell_ang": [[10.798, 0.0, 0.0], [0.674, 11.272, 0.0], [0.0, 0.0, 25.0]], "atoms": ["O1 0.00 0.00 0.00", "C2 -0.80 0.53 1.08", "Al3 -0.55 0.37 -1.80", "H -0.49 0.05 2.01", "H -0.61 1.60 1.13", "H -1.86 0.37 0.89", "H 0.04 -1.02 0.09", "O -0.26 -2.51 -0.09", "O -1.55 1.82 -1.51", "O 0.97 1.16 -2.51", "O -1.38 0.26 -3.59", "O 0.21 -1.35 -2.45", "O -2.06 -0.88 -1.46", "H -1.79 -1.55 -0.80", "H -0.25 -3.13 0.63", "H 1.75 1.38 0.43", "Al -1.59 -1.63 -3.26", "Al -2.43 1.74 -3.19", "Al 0.32 -3.12 -1.71", "H -2.35 3.69 0.56", "Al 1.71 -0.48 -3.20", "H 0.87 3.00 -0.78", "O 2.07 2.07 -0.14", "O -4.57 -0.23 -0.14", "O 2.66 -0.45 -1.52", "Al 0.83 2.83 -3.28", "H -4.79 -0.87 0.53", "O -0.96 2.99 -3.62", "O -2.15 4.31 -0.14", "O 2.21 -3.12 -1.44", "Al -1.46 3.66 -1.67"]}, "run_times": ["the ground state of a slab in VASP, in PBEsol and then r²SCAN and then HSE06, with its answer to a field (186 atoms): 1,271 s on 16 vCPUs (Intel Xeon).", "a core hole of a slab in VASP, in PBEsol and then r²SCAN and then HSE06, 3 runs (186 atoms): 977 to 1,269 s each on 16 vCPUs (AMD EPYC)."]}